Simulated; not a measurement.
{"formula": "Ca4ZrN4", "space_group": "P-1", "property": "effective masses", "method": {"name": "r²SCAN without spin–orbit coupling or phonons, as the bare bands' conductivity masses, averaged over each edge's carriers at 300 K", "program": "The DFT code and BoltzTraP2 26.3.1", "known_error": "In our tests against HSE06 with spin–orbit coupling, r²SCAN's mean masses were 8% off for the electrons of 12 semiconductors and 13% off for the holes of nine, which were mostly too light."}, "notes": ["A carrier's mass is the harmonic mean over directions.", "The distance to the next band is the least at one k-point, among the states within 0.1 eV of the edge.", "Coordinates of k are in the reciprocal axes of the conventional cell.", "The remaining notes are on the crystal's structure and ground state.", "The gap in r²SCAN is typically 20 to 30% too narrow, by our tests."], "structure": {"cell": {"a": 6.119, "b": 6.119, "c": 9.286, "alpha": 84.52, "beta": 70.74, "gamma": 68.5}, "sites": [["Ca", "2i", 0.0379, 0.248, 0.4049], ["Ca", "2i", 0.2624, 0.2439, 0.9936], ["Ca", "2i", 0.3137, 0.7291, 0.8049], ["Ca", "2i", 0.4498, 0.263, 0.5743], ["Zr", "2i", 0.1074, 0.7202, 0.2348], ["N", "2i", 0.0761, 0.4883, 0.8019], ["N", "2i", 0.1853, 0.0139, 0.6154], ["N", "2i", 0.303, 0.5138, 0.3792], ["N", "2i", 0.3106, 0.8439, 0.0432]], "relaxed_in": "r²SCAN", "starting_structure": "a calculated one from the Materials Project"}, "values": {"electron_mass_mₑ": 0.47, "electron_masses_by_direction_mₑ": {"at 6° from [1−10]": 0.39, "at 10° from [111]": 0.45, "at 8° from [11−1]": 0.64}, "electron_density_of_states_mass_mₑ": 0.47, "effective_density_of_conduction_states_at_300_K_per_cm3": 8e+18, "conduction_bottom_at": "Γ", "distance_to_the_next_conduction_band_eV": 0.69, "hole_mass_mₑ": 3.0, "hole_masses_by_direction_mₑ": {"at 9° from [1−10]": 1.7, "at 4° from [110]": 3.4, "at 9° from the normal to the ab plane": 9.4}, "hole_density_of_states_mass_mₑ": 3.7, "effective_density_of_valence_states_at_300_K_per_cm3": 1.8e+20, "valence_top_at": "zone-boundary point k = (0.5, 0.5, 0.5)", "distance_to_the_next_valence_band_eV": 0.04}, "ground_state": {"method": "r²SCAN", "program": "dft", "energy_above_hull_meV_per_atom": 0, "magnetic_order": "none"}, "run_times": {"this_property": ["r²SCAN single point with band energies, 5 runs (18 atoms, 32 k-points): from 15 s (bands at 99 k-points) to 29 s (bands at 263 k-points) on 16 vCPUs (AMD EPYC), summing to 1.8 min.", "BoltzTraP2, band interpolation and Boltzmann transport (18 atoms, 6 bands, 619 irreducible k-points): 8 s on 4 vCPUs (Intel Xeon).", "Together these used 30 vCPU-minutes."]}}